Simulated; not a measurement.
{"formula": "Sc3Ru2Ge", "space_group": "P4/mmm", "property": "Bader charges", "method": {"name": "r²SCAN, with Bader's analysis of the density", "program": "our DFT code", "known_error": "In our tests on over 100 crystals, our DFT code's and VASP's mean charges of an element differed by 0.01 e in the median, and by about 0.3 e at most, in perchlorates, where our DFT code's match a calculation with all the electrons."}, "notes": ["Sites are numbered by element in the order of the structure's list, and are given only where an element's atoms differ by 0.05 e or more.", "A Bader charge is not an oxidation state: in a salt it's usually smaller, and in an alloy it also counts how the atoms share the space.", "Our own script averages the atoms' charges, and gives any maximum of the density on a bond between two like atoms of a non-metal or metalloid to those atoms.", "Electrons between the atoms, as in an electride, count as an atom's unless the density has a maximum there."], "structure": {"cell": {"a": 3.301, "c": 9.339}, "sites": [["Sc", "1a", 0, 0, 0], ["Sc", "2g", 0, 0, 0.3238], ["Ru", "2h", 0.5, 0.5, 0.1705], ["Ge", "1d", 0.5, 0.5, 0.5]], "relaxed_in": "r²SCAN", "starting_structure": "a calculated one from the Alexandria database"}, "values": {"mean_charges_e": {"Sc": 1.49, "Ru": -1.58, "Ge": -1.3}, "charges_of_unlike_sites_e": {"Sc1": 1.52, "Sc2": 1.47}, "mean_basin_volumes_Å3": {"Sc": 10.4, "Ru": 23.6, "Ge": 23.5}}, "ground_state": {"method": "r²SCAN", "program": "our DFT code", "energy_above_hull_meV_per_atom": 23, "magnetic_order": "none"}, "run_times": {"this_property": ["Our DFT code, r²SCAN single point with Bader charges (6 atoms, 864 k-points): 18 s on 4 vCPUs (Intel Xeon)."]}}